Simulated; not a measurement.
{"series": "Knocking Zn, kicked with any ligands of its own, off a rearranged form of amorphous InGaZnO₄ with OH, along the normal, after a modification (OH replaced by Br)", "what_changes": "the coverage, and with it the site", "about": "These values are gathered from the members' own records, and the series may have further members that aren't given here. A pair of members is compared in the methods that have both. The methods disagree on it if two put it in opposite orders, each by more than any stated margin, and it's otherwise too close to tell if one is within that margin. Signs are counted likewise. A percentage is null where the mean size is within the margin. Agreement between methods doesn't show that they're right.", "quantities": [{"quantity": "the least kick that takes it off, in eV", "methods_and_checks": ["Molecular dynamics in r²SCAN in VASP, on few k-points, with each threshold found to within 3%. Where surfaces are compared, each has one site, chosen for its few bonds to the host, and beside a foreign atom if any is. It needn't be the easiest site. A group's atoms all get the same velocity, and the threshold for a recoil of just one of them could be quite different. A sample was searched again in other functionals. Three thresholds in r²SCAN were checked against electron-beam damage. A threshold's largest part is the energy to free an atom, which was checked by 24 elements' cohesive energies, without zero-point or spin–orbit terms. In r²SCAN those are a mean of 0.36 eV (6%) off, and the differences between elements 0.51 eV (25%), of which 94% have the right sign. The three thresholds meet the marks that were set beforehand, and those differences miss theirs, of 20%. Neither check has a surface of this sort, so it's unchecked."], "members": [{"member": "none: Zn from atom 78, with 4 bonds to O", "note": "ZnO(OH) leaves. Its own record lists doubts.", "r²SCAN": 14.6}, {"member": "4 in the cell, or 3.4 per nm²: Zn from atom 79, with 4 bonds to Br and O", "note": "It probably has to squeeze past another atom.", "r²SCAN": 13.0}]}, {"quantity": "the frozen removal energy, in eV", "methods_and_checks": ["In VASP, on few k-points. The energy to take the kicked atoms far away with every atom frozen, theirs and the slab's, as single points on the r²SCAN structure. The slab and the free atoms are each neutral, and each the lowest that a few starting spins led to. The other methods start from r²SCAN's electronic states, and only rVV10 has long-range dispersion. Nothing relaxes, so it's more than a desorption energy. It can't be measured."], "members": [{"member": "none: Zn from atom 78, with 4 bonds to O", "note": "Its own record lists doubts.", "r²SCAN": 8.35, "r²SCAN+rVV10": 8.55, "PBEsol": 8.04, "RPBE": 6.5, "HSE06": 8.38}, {"member": "4 in the cell, or 3.4 per nm²: Zn from atom 79, with 4 bonds to Br and O", "r²SCAN": 7.41, "r²SCAN+rVV10": 7.62, "PBEsol": 7.16, "RPBE": 5.66, "HSE06": 7.52}], "agreement": {"margin": 0.1, "all methods": {"on_each_member's_sign": {"agree": 2, "disagree": 0}, "on_each_pair's_order": {"agree": 1, "disagree": 0}}, "r²SCAN+rVV10 against r²SCAN": {"on_each_member's_sign": {"agree": 2, "disagree": 0}, "on_each_pair's_order": {"agree": 1, "disagree": 0}, "mean_difference": 0.205, "mean_absolute_difference_as_percent_of_the_mean_size": 2.6, "mean_absolute_difference_in_changes_between_members_as_percent_of_their_mean_size": 1.1}, "PBEsol against r²SCAN": {"on_each_member's_sign": {"agree": 2, "disagree": 0}, "on_each_pair's_order": {"agree": 1, "disagree": 0}, "mean_difference": -0.28, "mean_absolute_difference_as_percent_of_the_mean_size": 3.6, "mean_absolute_difference_in_changes_between_members_as_percent_of_their_mean_size": 6.4}, "RPBE against r²SCAN": {"on_each_member's_sign": {"agree": 2, "disagree": 0}, "on_each_pair's_order": {"agree": 1, "disagree": 0}, "mean_difference": -1.8, "mean_absolute_difference_as_percent_of_the_mean_size": 22.8, "mean_absolute_difference_in_changes_between_members_as_percent_of_their_mean_size": 10.6}, "HSE06 against r²SCAN": {"on_each_member's_sign": {"agree": 2, "disagree": 0}, "on_each_pair's_order": {"agree": 1, "disagree": 0}, "mean_difference": 0.07, "mean_absolute_difference_as_percent_of_the_mean_size": 0.9, "mean_absolute_difference_in_changes_between_members_as_percent_of_their_mean_size": 8.5}}}]}